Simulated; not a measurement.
{"formula": "Tl2Cd2(SO4)3", "space_group": "P2_13", "property": "relaxed structure and ground state", "method": {"name": "MS2", "program": "VASP 6.6.1", "in_general": "The crystal is relaxed with density functional theory in VASP, a plane-wave PAW code, using MS2, a meta-GGA functional, with spin. DFT starts from a learned potential's guess (PET-MAD or PET-OMat) where that lies near the starting structure, and from the starting structure too where the guess goes far. A few collinear magnetic orders are tried wherever a moment survives, and the relaxation keeps the starting symmetry unless such an order lowers it. All this is at 0 K, for perfectly ordered crystals, without zero-point energy, spin–orbit coupling, a Hubbard U or long-range dispersion forces. VASP gives the energies, forces and stresses, and our own optimiser moves the atoms and the cell, with the stress corrected for the finite cutoff. In our tests, runs on one structure settled in states up to 0.17 eV per atom apart, and volumes were up to 8% too small.", "caveats": ["Spin–orbit coupling, which is left out, may narrow this gap. In our tests on 202 insulators with thallium, pooled over methods from PBE and r²SCAN to hybrids and G₀W₀, it took 0.15 eV off the gap in the median, and up to 1.0."]}, "values": {"volume_Å3_per_atom": 14.79, "density_g_per_cm3": 5.45, "formation_energy_eV_per_atom": -1.33, "band_gap_eV": 4.7, "least_direct_gap_eV": 4.77, "magnetic_order": "none"}, "structure": {"cell": {"a": 10.398}, "sites": [["Tl", "4a", 0.052, 0.052, 0.052], ["Tl", "4a", 0.8162, 0.8162, 0.8162], ["Cd", "4a", 0.33, 0.33, 0.33], ["Cd", "4a", 0.5851, 0.5851, 0.5851], ["S", "12b", 0.0131, 0.2267, 0.3754], ["O", "12b", 0.0008, 0.5938, 0.1761], ["O", "12b", 0.0122, 0.0722, 0.745], ["O", "12b", 0.0256, 0.8192, 0.2246], ["O", "12b", 0.0836, 0.8525, 0.7494]], "relaxed_in": "MS2", "starting_structure": "a measured one from the Crystallography Open Database", "before_relaxation": {"space_group": "P2_13", "cell": {"a": 10.421}, "sites": [["Tl", "4a", 0.0518, 0.0518, 0.0518], ["Tl", "4a", 0.8175, 0.8175, 0.8175], ["Cd", "4a", 0.3322, 0.3322, 0.3322], ["Cd", "4a", 0.5896, 0.5896, 0.5896], ["S", "12b", 0.0141, 0.2222, 0.3758], ["O", "12b", 0.0001, 0.5958, 0.1732], ["O", "12b", 0.0121, 0.061, 0.741], ["O", "12b", 0.038, 0.8161, 0.218], ["O", "12b", 0.0981, 0.8553, 0.747]]}}, "measured": ["Measured at 295 K: a = 10.421 Å (Guelylah et al., Acta Crystallographica C, 1996; COD 2005699). The relaxed volume is 0.7% smaller. In the measured cell, the relaxed fractional coordinates put every atom within 0.16 Å of its measured place. One S atom's 4 nearest O in the measured crystal lie at a mean of 1.43 Å, and in the relaxed one the same atoms lie at a mean of 1.48 Å. Either the calculation or the measurement may be at fault, since published coordinates are often much less sure than the cell."], "notes_on_the_results": {"notes": ["Relaxed Tl₂Cd₂(SO₄)₃: space group P2_13, 76 atoms in the primitive cell, 14.79 Å³ per atom, 5.45 g/cm³", "Neighbours: Tl1 has 9 O (3 at 2.91, 3 at 3.03 and 3 at 3.23 Å) [6 more O at 3.71 to 3.78 Å]. Tl2 has 15 O at 2.89 to 3.43 Å. Cd1 and Cd2 have 6 O at 2.26 to 2.30 Å [CdO₆ octahedron, angles 81 to 101°]. S has 4 O (1 at 1.47, 2 at 1.48 and 1 at 1.49 Å). O1 has 1 S at 1.49 Å, 1 Cd at 2.27 Å (S–O–Cd 125°) and 2 Tl at 2.91 and 3.41 Å. O2 has 1 S at 1.48 Å, 1 Cd at 2.29 Å (S–O–Cd 151°) and 3 Tl (1 at 3.17, 1 at 3.23 and 1 at 3.43 Å). O3 has 1 S at 1.47 Å, 1 Cd at 2.30 Å (S–O–Cd 165°) and 2 Tl at 3.03 and 3.36 Å. O4 has 1 S at 1.48 Å, 1 Cd at 2.26 Å (S–O–Cd 137°) and 1 Tl at 2.89 Å. The shortest Tl–S distance is 3.51 Å and Tl–Cd 3.98 Å.", "Formation energy: −1.330 eV per atom, from hcp Tl (space group P6_3/mmc), hcp Cd (space group P6_3/mmc), orthorhombic S₈ (space group Fddd) and O₂ molecules.", "Magnetism: no moments survive from a start with parallel spins.", "Band gap (MS2): 4.70 eV, indirect, from a point near k = (0.17, 0.17, 0.06) to R. The least direct gap is 4.77 eV, at a point near k = (0.17, 0.17, 0.17). Spin–orbit coupling, which is left out, may narrow this gap. In our tests on 202 insulators with thallium, pooled over methods from PBE and r²SCAN to hybrids and G₀W₀, it took 0.15 eV off the gap in the median, and up to 1.0. Here k is in the reciprocal axes of the conventional cell."]}, "run_times": {"this_calculation": ["The learned potential PET-MAD, first guess at the structure, which DFT may not use (76 atoms): 19 s on 4 vCPUs (AMD EPYC).", "VASP, MS2 single point (76 atoms, 4 k-points, spin-polarised, light settings): 10 min on 16 vCPUs (AMD EPYC).", "The learned potential PET-OMat, finite-difference Hessian to precondition DFT's relaxation, 2 runs (76 atoms): 15 to 17 s each on 4 vCPUs (AMD EPYC).", "VASP, MS2 relaxation, 2 runs (76 atoms): 37 min (3×3×3 k-mesh, 3 steps) and 46 min (4 k-points, 6 steps) on 16 vCPUs (AMD EPYC).", "VASP, MS2 single point with band energies (76 atoms, 3×3×3 k-mesh, bands at 30 k-points): 1.8 h on 16 vCPUs (AMD EPYC).", "Together these used 54 vCPU-hours."]}}